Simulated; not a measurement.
{"formula": "Rb4NaI5", "space_group": "R-3m", "property": "refractive index and optical absorption", "method": {"name": "r²SCAN+rVV10 by independent particles, moved to HSE06's gap, without excitons, local fields, phonons or spin–orbit coupling", "program": "dft", "known_error": "In our tests on 54 crystals with direct gaps over 1.2 eV, it missed the refractive index measured below the gap by 3% on average, while Abbe numbers were about a quarter too high, and absorption near the edge was often only half the measured."}, "notes": ["The onsets rest on HSE06's gap, which is too narrow in such halides, and leave out excitons, which lower a real edge and so take back part of that error. In our tests on five, that gap lay from 1.5 eV under the measured edge of absorption to 0.3 above it.", "The remaining notes are on the crystal's structure and ground state.", "The gap of a halide in r²SCAN+rVV10 is typically 25 to 35% too narrow, by our tests.", "With spin–orbit coupling a gap in r²SCAN+rVV10 is usually too narrow, so it needn't be nearer the real one than the gap without."], "caution": "Some of these results are doubtful; see the notes after them.", "values": {"refractive_index_at_long_wavelengths": 1.73, "electronic_permittivity": 2.99, "refractive_index_at_589_nm": 1.77, "birefringence_at_long_wavelengths": 0.004, "birefringence_at_589_nm": 0.005, "abbe_number": 27, "onset_of_direct_absorption_at_1_per_μm_eV": 4.81, "onset_above_band_gap_eV": 0.04, "onset_of_direct_absorption_at_10_per_μm_eV": 5.69, "direct_absorption_at_589_nm_per_μm": 0, "efficiency_of_an_ideal_solar_cell_0.5_μm_thick_by_direct_absorption_percent": 0.0}, "structure": {"cell": {"a": 4.999, "c": 62.649}, "sites": [["Rb", "6c", 0, 0, 0.2017], ["Rb", "6c", 0, 0, 0.395], ["Na", "3a", 0, 0, 0], ["I", "3b", 0, 0, 0.5], ["I", "6c", 0, 0, 0.0966], ["I", "6c", 0, 0, 0.3068]], "relaxed_in": "r²SCAN+rVV10", "starting_structure": "a calculated one from the Alexandria database"}, "ground_state": {"method": "r²SCAN+rVV10", "program": "dft", "energy_above_hull_meV_per_atom": 13, "magnetic_order": "none"}, "notes_on_the_results": {"notes": ["Every transition is moved up by 0.46 eV, which makes the least direct gap 4.77 eV, as in HSE06. That is also its band gap.", "The transition across r²SCAN+rVV10's least direct gap, at Γ, is allowed: its Kane energy 2|p|²/m is 2.56 eV, as a mean over polarisations (0.00 across c and 7.7 along c). Another strong transition lies only 0.05 eV higher, and isn't counted.", "The polarisations' onsets lie close together: their spread, from where one reaches 1 per μm to where all do, is 0.05 eV.", "Up to 12 eV, the mean ε₂, smoothed by 0.1 eV, has peaks of 5.4 at 6.9 eV and 5.3 at 8.9 eV.", "Spin–orbit coupling, which is left out, narrows the least direct gap by 0.33 eV, and may move the onsets by as much."]}, "run_times": {"this_property": ["HSE06 single point with band energies (10 atoms, 16 k-points, bands at 3 k-points): 14 s on 16 vCPUs (AMD EPYC).", "r²SCAN+rVV10 single point with independent-particle optics (10 atoms, 49 k-points, 140 bands, k·p interpolation between the k-points): 34 s on 4 vCPUs (AMD EPYC).", "r²SCAN+rVV10 single point with independent-particle optics (10 atoms, 49 k-points, 1 k-point for the optics, 34 empty bands): 19 s on 4 vCPUs (AMD EPYC).", "Together these used 7.3 vCPU-minutes."]}}